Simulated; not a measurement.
{"material": "amorphous SiO₂/largely crystalline HfO₂ with an oxide layer of 50% P and 50% Zr", "family": "dipole layers between amorphous silica and largely crystalline hafnia", "design": {"dopant": "Zr", "codopant": "P", "share": 50}, "added_cations_1e14_per_cm2": {"P": 3.63, "Zr": 3.63}, "method": "Learned potentials made this structure. NEP89 quenched the two films, and PET-MAD relaxed them, and then, with every mass set to 25 u, melted the middle of the stack at 5000 K, held it at 3200 K for 4.5 ps, cooled it to 1400 K in 9 ps and then to 100 K, and relaxed it. r²SCAN at 500 eV (PAW, Γ point, dipole correction) then relaxed it for up to 12 steps, towards 0.12 eV/Å. Atoms tagged 0 stayed where the potentials put them, and those tagged 2 moved as one body. The undoped stacks' and crystalline oxides' values were calculated beforehand in the DFT code, with the same PAW files. A threshold shift is the vacuum step of a blank, which is the same stack with a layer of HfO₂, less this stack's. In trials with P alone, no chain of bonds joined the silica to the hafnia in 3 of 16 cells. The shift of such a cell is that of two separate faces with the oxide between them, and not of a bonded gate stack.", "check_against_measurements": "This method missed its check: for six elements, differences between mean shifts were 0.32 V off, where 0.25 was allowed and predicting no change gives 0.44. That supports a large change's direction, and not its size. The other quantities are unchecked. No measured shift was compared for P. No measured shift was compared for Zr.", "limits": "There is no silicon channel, gate metal or fixed charge, and the layer was put at the interface by hand. The potentials have no explicit long-range electrostatics. PET-MAD's energies favour large dipoles more than r²SCAN's do, so it probably exaggerates differences between layers. The slab's free faces can set its gap. The melt's height is fixed by an assumed volume for each oxide, which the added thickness mostly repeats.", "note": "This is one small glass. Its step scatters from glass to glass by 0.6 to 1.2 V, depending on the layer, so only the mean of many is a prediction. A state's shares are as the DFT code divides it among the atoms, and another division would give other shares.", "zero_of_the_shifts": "The blank only adds HfO₂ to HfO₂, which should shift nothing, yet its vacuum step lies 0.26 ± 0.05 V from that of the stack with no layer, for an unknown cause. So the zero of these shifts is unsure by about that much, and those from the blank were mostly more negative than the measured ones.", "threshold_shift_of_all_cells_V": {"mean": -0.347, "standard_error": 0.082, "cells": 127, "mean_from_the_stack_with_no_layer": -0.082}, "r2SCAN": {"vacuum_step_hafnia_less_silica_eV": -0.847, "slab_gap_eV": 3.9, "highest_filled_state_shares": {"O": 0.95, "Si": 0.0, "Hf": 0.01, "Zr": 0.01, "P": 0.04}, "lowest_empty_state_shares": {"O": 0.4, "Si": 0.0, "Hf": 0.59, "Zr": 0.01, "P": 0.0}, "threshold_shift_V": -0.994, "largest_force_left_eV_per_angstrom": 0.039, "dopants": {"P": {"effective_coordination_number": 3.91, "oxygen_bond_angstrom": 1.535, "share_of_its_oxygens_on_Si": 0.19, "share_of_its_oxygens_on_Hf": 0.25}, "Zr": {"effective_coordination_number": 4.97, "oxygen_bond_angstrom": 2.052, "share_of_its_oxygens_on_Si": 0.05, "share_of_its_oxygens_on_Hf": 0.55}}, "Si_O_Si_bridges": 46, "oxygens_on_one_Si": 4, "O_O_bonds": 0}, "structure_from_the_learned_potentials": {"cell_angstrom": [10.5, 10.5, 30.0], "elements": "O Si O Si O O Si Si O Si O Si O O O O Si O O O O Si Si O O O Si O O O O O Si O O O O Si O O O O Si O O Si Si Si O O O Si O O Si O O O O O O Si Si O O O O O Si Si Si Si O Hf O O Hf O O O Hf Hf O O O Hf O Hf O Hf O O Hf O O O O Hf O O O O O Hf Hf O O Hf Hf O O Hf Hf O Hf O O Hf O O O O O O O O Hf O Hf O Hf O O O O O O Hf O O O Hf Hf Hf O O O O Zr P Zr Zr O O O O Zr O O O P O P O P O O O O O", "tags": "00111000011111000101011110011001010101110110101111110011011000000000001111222222211212111121222212111111212122222222212111122221112212121111211111111111111111111111111111", "positions_angstrom": [[10.264, 2.8, 5.458], [2.263, 7.018, 7.003], [3.062, 4.305, 12.953], [7.142, 0.749, 12.144], [4.006, 7.02, 10.875], [3.798, 2.827, 8.248], [10.419, 5.594, 7.498], [8.931, 3.667, 5.967], [3.517, 6.931, 6.0], [4.89, 7.307, 12.205], [6.185, 2.237, 9.226], [4.61, 2.556, 9.603], [7.987, 4.697, 11.771], [4.401, 1.004, 10.156], [2.628, 7.058, 8.583], [5.298, 7.05, 7.824], [6.586, 6.3, 8.416], [8.572, 0.462, 12.842], [7.691, 7.498, 8.481], [8.78, 6.804, 10.686], [1.378, 5.684, 6.82], [9.662, 1.51, 13.492], [4.466, 10.269, 13.255], [9.067, 2.73, 10.016], [0.719, 0.974, 13.29], [4.754, 1.205, 6.306], [3.985, 2.627, 6.643], [6.904, 10.473, 10.707], [9.62, 1.606, 15.09], [5.816, 10.239, 8.277], [1.142, 0.468, 6.089], [4.564, 8.813, 12.6], [9.658, 3.0, 8.529], [3.186, 0.566, 12.655], [2.437, 2.69, 6.095], [1.906, 2.604, 11.424], [10.167, 6.987, 8.275], [7.427, 6.049, 11.138], [4.184, 3.682, 10.666], [5.839, 0.555, 13.043], [7.506, 3.908, 5.181], [1.518, 8.059, 10.577], [5.928, 0.631, 9.6], [3.308, 9.922, 7.399], [9.567, 2.874, 12.62], [5.055, 7.336, 6.236], [0.745, 9.39, 9.975], [9.078, 7.612, 9.318], [6.485, 5.65, 9.875], [7.146, 2.324, 11.78], [9.656, 9.024, 9.853], [2.756, 3.995, 11.378], [1.452, 8.335, 6.495], [1.031, 9.946, 8.495], [2.545, 6.85, 10.18], [1.126, 0.119, 10.936], [5.306, 8.948, 6.013], [2.096, 5.322, 10.672], [6.461, 6.979, 12.04], [5.923, 6.235, 5.371], [10.247, 4.506, 8.681], [1.723, 9.815, 7.074], [6.281, 4.722, 5.942], [6.855, 5.044, 7.432], [4.933, 3.802, 6.014], [8.547, 2.899, 7.35], [9.44, 5.187, 6.277], [0.447, 2.175, 7.944], [0.943, 2.064, 6.374], [4.836, 10.209, 6.971], [1.785, 1.078, 12.044], [8.465, 3.195, 11.471], [2.237, 8.268, 19.206], [0.587, 9.476, 19.406], [0.561, 6.411, 24.756], [0.556, 8.853, 24.817], [9.311, 2.465, 24.394], [2.307, 6.46, 22.797], [4.056, 6.41, 24.754], [2.308, 1.213, 22.813], [2.307, 7.706, 24.386], [3.987, 4.022, 19.558], [0.468, 10.185, 17.523], [9.307, 9.185, 23.004], [9.66, 9.249, 15.165], [5.81, 2.465, 24.395], [5.891, 10.429, 19.193], [5.821, 1.375, 20.682], [0.513, 7.876, 20.947], [2.346, 6.886, 20.699], [5.804, 6.464, 22.796], [0.585, 4.822, 17.459], [0.56, 5.048, 23.279], [2.308, 3.931, 22.997], [7.559, 8.853, 24.819], [0.558, 3.61, 24.813], [7.516, 0.1, 21.193], [9.308, 7.709, 24.387], [9.223, 0.056, 19.324], [7.577, 7.926, 20.623], [4.067, 2.571, 20.995], [7.497, 5.324, 21.066], [5.687, 2.92, 19.088], [9.327, 6.772, 20.686], [4.058, 10.3, 23.295], [0.562, 0.094, 21.157], [9.311, 6.461, 22.8], [0.518, 4.052, 19.466], [7.559, 10.301, 23.297], [5.81, 3.936, 23.0], [7.559, 1.168, 24.772], [2.309, 2.463, 24.395], [0.558, 10.3, 23.296], [9.312, 3.931, 22.995], [7.562, 5.047, 23.276], [0.562, 1.166, 24.772], [4.056, 8.851, 24.815], [9.253, 1.469, 20.736], [4.059, 1.165, 24.77], [2.248, 2.998, 19.254], [4.118, 5.362, 21.152], [0.502, 2.607, 20.999], [9.161, 5.469, 19.083], [5.809, 9.189, 23.007], [7.562, 3.61, 24.81], [5.809, 1.217, 22.813], [5.807, 7.707, 24.386], [7.346, 3.718, 17.282], [9.878, 6.562, 17.392], [4.078, 0.053, 21.113], [4.058, 5.047, 23.278], [2.307, 9.186, 23.004], [7.506, 2.586, 20.818], [9.309, 1.212, 22.814], [9.56, 7.967, 18.859], [7.556, 6.413, 24.75], [2.311, 0.259, 19.265], [2.266, 1.554, 20.767], [0.486, 5.334, 21.075], [4.967, 4.165, 14.588], [4.058, 3.608, 24.811], [7.605, 3.928, 19.262], [7.634, 9.378, 19.052], [5.913, 6.745, 20.763], [8.594, 7.208, 16.07], [1.093, 7.277, 16.816], [5.99, 5.871, 16.551], [6.261, 7.783, 18.385], [3.909, 9.51, 19.254], [3.864, 0.469, 16.077], [5.551, 3.6, 16.564], [0.426, 0.195, 15.751], [3.989, 10.034, 17.254], [2.842, 5.442, 15.114], [2.417, 0.874, 15.776], [9.349, 2.9, 19.152], [2.38, 5.806, 17.093], [4.796, 1.684, 16.197], [4.046, 7.067, 17.618], [4.39, 6.344, 13.429], [3.855, 5.044, 14.067], [2.354, 5.532, 19.228], [5.498, 6.611, 17.748], [4.29, 10.095, 14.85], [8.26, 8.717, 15.674], [3.902, 4.247, 17.455], [4.261, 7.881, 20.601], [7.177, 8.819, 14.686], [5.647, 5.577, 19.014], [7.974, 9.442, 17.042]]}, "structure_after_r2SCAN": {"cell_angstrom": [10.5, 10.5, 30.0], "elements": "O Si O Si O O Si Si O Si O Si O O O O Si O O O O Si Si O O O Si O O O O O Si O O O O Si O O O O Si O O Si Si Si O O O Si O O Si O O O O O O Si Si O O O O O Si Si Si Si O Hf O O Hf O O O Hf Hf O O O Hf O Hf O Hf O O Hf O O O O Hf O O O O O Hf Hf O O Hf Hf O O Hf Hf O Hf O O Hf O O O O O O O O Hf O Hf O Hf O O O O O O Hf O O O Hf Hf Hf O O O O Zr P Zr Zr O O O O Zr O O O P O P O P O O O O O", "tags": "00111000011111000101011110011001010101110110101111110011011000000000001111222222211212111121222212111111212122222222212111122221112212121111211111111111111111111111111111", "positions_angstrom": [[10.264, 2.8, 5.458], [2.263, 7.018, 7.003], [2.858, 4.424, 12.934], [7.034, 0.751, 12.18], [3.919, 6.977, 10.96], [3.798, 2.827, 8.248], [10.419, 5.594, 7.498], [8.931, 3.667, 5.967], [3.517, 6.931, 6.0], [4.797, 7.291, 12.294], [6.13, 2.223, 9.28], [4.549, 2.537, 9.632], [7.937, 4.682, 11.736], [4.316, 0.972, 10.132], [2.628, 7.058, 8.583], [5.298, 7.05, 7.824], [6.586, 6.3, 8.416], [8.472, 0.447, 12.846], [7.691, 7.498, 8.481], [8.701, 6.823, 10.702], [1.378, 5.684, 6.82], [9.571, 1.499, 13.474], [4.38, 10.267, 13.318], [9.045, 2.716, 10.007], [0.6, 0.933, 13.264], [4.754, 1.205, 6.306], [3.985, 2.627, 6.643], [6.789, 10.45, 10.758], [9.481, 1.586, 15.07], [5.816, 10.239, 8.277], [1.142, 0.468, 6.089], [4.512, 8.822, 12.633], [9.658, 3.0, 8.529], [3.109, 0.561, 12.686], [2.437, 2.69, 6.095], [1.816, 2.596, 11.461], [10.167, 6.987, 8.275], [7.354, 6.048, 11.157], [4.093, 3.643, 10.708], [5.732, 0.599, 13.1], [7.506, 3.908, 5.181], [1.473, 8.037, 10.563], [5.859, 0.614, 9.62], [3.308, 9.922, 7.399], [9.492, 2.866, 12.617], [5.055, 7.336, 6.236], [0.727, 9.383, 9.971], [9.068, 7.603, 9.33], [6.431, 5.67, 9.873], [7.083, 2.317, 11.779], [9.64, 9.022, 9.845], [2.649, 3.994, 11.378], [1.452, 8.335, 6.495], [1.031, 9.946, 8.495], [2.5, 6.826, 10.179], [1.105, 0.104, 10.933], [5.306, 8.948, 6.013], [2.015, 5.292, 10.597], [6.357, 6.903, 12.1], [5.923, 6.235, 5.371], [10.247, 4.506, 8.681], [1.723, 9.815, 7.074], [6.281, 4.722, 5.942], [6.855, 5.044, 7.432], [4.933, 3.802, 6.014], [8.547, 2.899, 7.35], [9.44, 5.187, 6.277], [0.447, 2.175, 7.944], [0.943, 2.064, 6.374], [4.836, 10.209, 6.971], [1.71, 1.064, 12.07], [8.406, 3.178, 11.453], [1.723, 8.317, 19.276], [0.074, 9.528, 19.481], [0.032, 6.496, 24.825], [0.027, 8.938, 24.887], [8.781, 2.55, 24.464], [1.778, 6.546, 22.866], [3.527, 6.495, 24.823], [1.779, 1.298, 22.882], [1.778, 7.792, 24.455], [3.463, 4.076, 19.629], [-0.033, 10.252, 17.592], [8.778, 9.27, 23.073], [9.23, 9.197, 15.233], [5.281, 2.55, 24.464], [5.394, 10.481, 19.267], [5.311, 1.435, 20.749], [-0.01, 7.944, 21.014], [1.825, 6.928, 20.752], [5.275, 6.55, 22.866], [0.093, 4.835, 17.494], [0.031, 5.133, 23.348], [1.779, 4.016, 23.067], [7.03, 8.938, 24.888], [0.029, 3.695, 24.883], [6.994, 0.185, 21.281], [8.778, 7.794, 24.457], [8.693, 0.074, 19.403], [7.063, 7.989, 20.638], [3.553, 2.638, 21.06], [6.978, 5.402, 21.134], [5.172, 2.98, 19.137], [8.818, 6.836, 20.746], [3.529, 10.385, 23.364], [0.046, 0.161, 21.216], [8.782, 6.546, 22.87], [0.005, 4.091, 19.539], [7.03, 10.386, 23.367], [5.28, 4.021, 23.069], [7.03, 1.253, 24.841], [1.779, 2.548, 24.465], [0.029, 10.385, 23.365], [8.783, 4.016, 23.065], [7.032, 5.132, 23.346], [0.032, 1.251, 24.841], [3.527, 8.936, 24.885], [8.727, 1.515, 20.803], [3.53, 1.25, 24.84], [1.734, 3.042, 19.32], [3.58, 5.431, 21.215], [-0.012, 2.669, 21.065], [8.675, 5.508, 19.154], [5.28, 9.274, 23.077], [7.032, 3.695, 24.879], [5.28, 1.302, 22.882], [5.278, 7.792, 24.455], [6.881, 3.778, 17.38], [9.394, 6.582, 17.44], [3.558, 0.117, 21.176], [3.529, 5.132, 23.348], [1.778, 9.271, 23.074], [6.984, 2.657, 20.896], [8.78, 1.297, 22.884], [9.076, 7.996, 18.889], [7.027, 6.498, 24.819], [1.813, 0.306, 19.314], [1.756, 1.604, 20.826], [-0.024, 5.404, 21.138], [4.589, 4.156, 14.702], [3.528, 3.693, 24.881], [7.108, 3.991, 19.355], [7.112, 9.41, 19.045], [5.398, 6.817, 20.837], [8.097, 7.192, 16.116], [0.607, 7.286, 16.843], [5.478, 5.898, 16.633], [5.709, 7.842, 18.42], [3.402, 9.551, 19.326], [3.54, 0.395, 16.116], [5.083, 3.6, 16.697], [0.092, 0.065, 15.795], [3.6, 9.951, 17.295], [2.501, 5.545, 15.104], [2.09, 0.704, 15.744], [8.833, 2.938, 19.231], [1.885, 5.788, 17.101], [4.381, 1.658, 16.315], [3.505, 7.06, 17.692], [4.248, 6.381, 13.543], [3.574, 5.115, 14.128], [1.82, 5.577, 19.269], [4.965, 6.642, 17.816], [4.124, 10.09, 14.907], [7.806, 8.699, 15.692], [3.386, 4.262, 17.514], [3.746, 7.94, 20.667], [6.778, 8.81, 14.65], [5.128, 5.631, 19.095], [7.469, 9.439, 17.039]]}, "run_times": ["melt and quench of 2 cells with the learned potential PET-MAD, 64 runs (170 atoms): 2,089 to 5,265 s each on 4 vCPUs (AMD EPYC, Intel Xeon).", "r²SCAN relaxation, 128 runs (170 atoms): 126 to 1,198 s each on 16 vCPUs (AMD EPYC, Intel Xeon).", "HSE06 single point, 4 runs (170 atoms): 763 to 935 s each on 16 vCPUs (Intel Xeon)."]}